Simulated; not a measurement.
{"formula": "Zr3N4", "space_group": "I-43d", "property": "Seebeck coefficient against doping and temperature", "of": {"carriers": "holes"}, "method": {"name": "Boltzmann equation at a constant relaxation time, on HSE06's bands with spin–orbit coupling, as our own script fitted them to its levels and r²SCAN's", "program": "The DFT code and BoltzTraP2 26.3.1", "known_error": "In our tests on 16 doped crystals with gaps under 1 eV in r²SCAN, it missed 66 measured coefficients by 20 μV/K in the median, and nine in ten by under 70."}, "notes": ["BoltzTraP2 interpolated the bands from 42 k-points that symmetry leaves distinct, and misses further points near the edges by about 1 meV.", "Each mass is that of one parabolic band with as many holes and the same conductivity or Seebeck coefficient.", "While one sign of carrier conducts, the coefficient depends on how the relaxation time changes with energy, and not on its length. The second set of values has scattering in proportion to the density of states, which in doped crystals missed measurements by more, nearly always falling short, and sometimes had the wrong sign.", "Doping only moves the Fermi level in the static crystal's bands, which is crude at 10²¹ per cm³. Phonon drag and polarons are left out, and whether the crystal can be so doped or so heated isn't calculated.", "The remaining notes are on the crystal's structure and ground state.", "The measured crystal that matches it was made under high pressure, and may be only metastable at normal pressure.", "A real form can lie above another if it is made at high pressure or temperature. DFT can also misrank two forms, as r²SCAN puts rutile above anatase, and hcp Co above bcc."], "caution": "Some of these results are doubtful; see the notes after them.", "structure": {"cell": {"a": 6.776}, "sites": [["Zr", "12a", 0.375, 0, 0.25], ["N", "16c", 0.0647, 0.0647, 0.0647]], "relaxed_in": "r²SCAN", "starting_structure": "a measured one from the Crystallography Open Database"}, "values": {"net_doping_per_cm3": [1e+18, 1e+19, 1e+20, 1e+21], "seebeck_coefficient_microvolt_per_K": {"300 K": [519, 324, 152, 51], "600 K": [632, 435, 246, 95], "900 K": [695, 497, 304, 133]}, "seebeck_coefficient_with_scattering_by_density_of_states_microvolt_per_K": {"300 K": [454, 260, 95, 30], "600 K": [559, 362, 179, 56], "900 K": [622, 425, 234, 81]}, "conductivity_over_relaxation_time_1e18_per_ohm_m_s": {"300 K": [0.035, 0.35, 3.4, 32], "600 K": [0.033, 0.33, 3.3, 32], "900 K": [0.032, 0.32, 3.2, 31]}, "undoped_seebeck_coefficient_microvolt_per_K": {"900 K": -288}, "undoped_seebeck_coefficient_with_scattering_by_density_of_states_microvolt_per_K": {"900 K": -688}, "undoped_conductivity_over_relaxation_time_1e18_per_ohm_m_s": {"900 K": 0.00061}, "undoped_carriers_of_each_sign_per_cm3": {"900 K": 6500000000000000.0}, "fermi_level_below_the_valence_band_top_eV": {"300 K": [-0.09, -0.03, 0.05, 0.24], "600 K": [-0.24, -0.12, 0.01, 0.23], "900 K": [-0.42, -0.24, -0.05, 0.21]}, "conductivity_mass_in_electron_masses": {"300 K": [0.8, 0.8, 0.84, 0.87], "600 K": [0.85, 0.85, 0.86, 0.89], "900 K": [0.88, 0.88, 0.88, 0.92]}, "seebeck_mass_in_electron_masses": {"300 K": [1.2, 1.2, 1.3, 1.7], "600 K": [1.5, 1.5, 1.5, 1.7], "900 K": [1.6, 1.6, 1.6, 1.7]}, "highest_power_factor_over_relaxation_time_1e10_W_per_m_K2_s": {"300 K": 9.8, "600 K": 30, "900 K": 54}, "doping_at_that_power_factor_per_cm3": {"300 K": 5e+20, "600 K": 6e+20, "900 K": 1e+21}, "seebeck_coefficient_at_that_power_factor_microvolt_per_K": {"300 K": 79, "600 K": 122, "900 K": 133}, "with_a_coefficient_of_at_least_100_microvolt_per_K": {"highest_power_factor_over_relaxation_time_1e10_W_per_m_K2_s": {"300 K": 9.3}, "doping_at_that_power_factor_per_cm3": {"300 K": 3e+20}, "seebeck_coefficient_at_that_power_factor_microvolt_per_K": {"300 K": 101}}, "gap_of_these_bands_eV": 1.53}, "ground_state": {"method": "r²SCAN", "program": "dft", "energy_above_hull_meV_per_atom": 61, "magnetic_order": "none"}, "notes_on_the_results": {"notes": ["The bands are r²SCAN's, corrected by a fit to HSE06's own levels at 34 k-points. Near the edges the fit misses a point that is left out of it by about 1 meV, on average.", "The bands have a gap of 1.53 eV, against a gap of 0.98 eV in r²SCAN with spin–orbit coupling.", "Within 0.3 eV of their top, the valence bands have maxima at Γ (one valley, shared by 2 bands) and at Γ (one valley, 0.10 eV lower).", "The undoped values hang on the gap, and the coefficient above all on the assumption that electrons and holes have the same relaxation time. At 900 K they hold only for a perfect crystal, since a real one's defects can outnumber so few carriers. At 300 and 600 K the gap is too wide for the sums to give them.", "The highest power factor is sought among the dopings of 10¹⁷ to 10²¹ per cm³ that give the coefficient the carriers' own sign, and leave the Fermi level within 0.5 eV of the gap. At 900 K it is still rising at one of those limits. At 300 K its coefficient is under 100 μV/K in size, so the carriers' own conduction of heat would leave a poor thermoelectric.", "The remaining notes are on the crystal's structure and ground state.", "The crystal lies 61 meV per atom above another structure of this formula, one from the Materials Project in space group Pnma.", "At its size, the gap in r²SCAN is typically 20 to 40% too narrow, by our tests, and can be under half the real one."]}, "run_times": {"this_property": ["r²SCAN+SOC single point with band energies, 3 runs (14 atoms, 4×4×4 k-mesh): from 11 s (bands at 11 k-points) to 16 s (bands at 31 k-points) on 16 vCPUs (AMD EPYC), summing to 42 s.", "r²SCAN+SOC single point with band energies (14 atoms, 4×4×4 k-mesh, bands at 4 k-points): 24 s on 4 vCPUs (AMD EPYC).", "Gaussian-process model of a hybrid's correction to the bands, 3 runs: 1 to 2 s each on 4 vCPUs (AMD EPYC), summing to 5 s.", "HSE06+SOC single point with band energies, 2 runs (14 atoms, 3×3×3 k-mesh, light settings): 2.3 min (bands at 12 k-points) and 2.9 min (bands at 18 k-points) on 16 vCPUs (AMD EPYC).", "BoltzTraP2, band interpolation and Boltzmann transport (14 atoms, 18 bands, 42 irreducible k-points): 9 s on 4 vCPUs (AMD EPYC).", "BoltzTraP2, band interpolation and search for valleys (14 atoms, 18 bands, 42 irreducible k-points): 4 s on 4 vCPUs (AMD EPYC).", "Together these used 98 vCPU-minutes."]}}